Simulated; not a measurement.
{"formula": "Zn3WN4", "space_group": "Pmn2_1", "property": "surface energy and band edges", "of": {"face": "(0 0 1)", "terminations": ["3 N, with Zn3W at 0.62 Å beneath it as cut", "N, with Zn3W at 1.86 Å beneath it as cut"]}, "method": {"name": "r²SCAN on a slab, with HSE06 for the band edges that are marked so", "program": "dft", "known_error": "In our tests on ten faces, ionisation energies were on average 0.4 eV off in HSE06 and 0.8 in r²SCAN, and up to 1.1 and 1.7 too low (MgO), and seven faces' affinities 0.3 and 0.4 eV off on average, and up to 0.9 and 1.2; the surface energy is untested."}, "notes": ["The band edges are the crystal's own, and leave out the face's states in the gap, which either side may hold.", "The cut parts a slightly buckled plane of atoms, and a face that ends in the whole plane can have very different values.", "The cut breaks 16.3 Zn–N (2.04 to 2.07 Å) bonds per nm², for the two new faces together.", "The slab's two sides differ, so its energy and stress are their means, and any pair of numbers is in the order of the terminations.", "The slab is bare and stoichiometric. A learned potential (PET-OMat) chose its cut and starting positions, from which r²SCAN relaxed it, with its middle held. A reconstruction may have been missed.", "The values leave out spin–orbit coupling.", "The remaining notes are on the crystal's structure and ground state.", "The gap in r²SCAN is typically 20 to 30% too narrow, by our tests."], "values": {"mean_surface_energy_J_per_m2": 1.48, "ionisation_energy_eV": [6.58, 7.74], "electron_affinity_eV": [3.59, 4.75], "ionisation_energy_hse06_eV": [7.09, 8.24], "electron_affinity_hse06_eV": [3.25, 4.4], "filled_surface_states_above_valence_top_eV": 0.73, "empty_surface_states_below_conduction_bottom_eV": 0.79, "mean_tensile_surface_stress_averaged_over_directions_N_per_m": -1.8, "outer_atoms_move_out_from_slab_middle_A": [{"N": -0.06}, {"N": -0.13}]}, "structure": {"cell": {"a": 6.514, "b": 5.634, "c": 5.309}, "sites": [["Zn", "2a", 0, 0.1676, 0], ["Zn", "4b", 0.2487, 0.3324, 0.4993], ["W", "2a", 0, 0.83, 0.5], ["N", "2a", 0, 0.1433, 0.6163], ["N", "2a", 0, 0.8292, 0.1498], ["N", "4b", 0.2366, 0.6735, 0.6159]], "relaxed_in": "r²SCAN", "starting_structure": "a calculated one from the Materials Project", "slab": {"atoms": 48, "thickness_A": 15.9, "surface_cell": {"a": 5.63, "b": 6.51, "gamma": 90.0}}}, "ground_state": {"method": "r²SCAN", "program": "dft", "energy_above_hull_meV_per_atom": 0, "magnetic_order": "none"}, "run_times": {"this_property": ["The learned potential PET-OMat, first guess at the structure, which DFT may not use (16 atoms): 7 s on 4 vCPUs (AMD EPYC).", "The learned potential PET-OMat, screening and relaxations of candidate slabs, 3 runs (at most 128 atoms): from 1.8 min (1 face) to 5.7 min (13 faces) on 16 vCPUs, summing to 9.5 min.", "r²SCAN relaxation in a fixed cell (32 atoms, 12 k-points, cell with vacuum, 5 steps): 35 s on 4 vCPUs (AMD EPYC 9R45).", "r²SCAN relaxation in a fixed cell, 4 runs (cell with vacuum): from 13 s (32 atoms, 9 k-points, 5 steps) to 39 s (80 atoms, 8 k-points, 5 steps) on 16 vCPUs (AMD EPYC), summing to 89 s.", "r²SCAN relaxation in a fixed cell (48 atoms, 8 k-points, cell with vacuum, 5 steps): 4 s on one H100 GPU.", "r²SCAN single point, 9 runs: from 12 s (16 atoms, 80 k-points) to 44 s (32 atoms, 16 k-points, cell with vacuum) on 4 vCPUs, summing to 3.7 min.", "r²SCAN single point, 4 runs (cell with vacuum): from 19 s (48 atoms, 16 k-points) to 33 s (80 atoms, 12 k-points) on 16 vCPUs (AMD EPYC), summing to 97 s.", "r²SCAN single point with band energies, 3 runs (bands at 22 k-points, cell with vacuum): from 31 s (48 atoms, 16 k-points) to 85 s (80 atoms, 12 k-points) on 16 vCPUs (AMD EPYC), summing to 2.5 min.", "r²SCAN single point with band energies, 2 runs (16 atoms, bands at 1 k-point): 8 s (32 k-points) and 10 s (54 k-points) on 4 vCPUs (AMD EPYC).", "HSE06 single point with band energies (16 atoms, 54 k-points, bands at 6 k-points): 17 s on 16 vCPUs (AMD EPYC).", "HSE06 single point, 3 runs (6 k-points, cell with vacuum): from 3.1 min (32 atoms) to 11 min (48 atoms) on 16 vCPUs (AMD EPYC), summing to 18 min.", "Together these used 9.3 vCPU-hours and 4 s of an H100.", "These runs were for 3 cuts of its faces together."]}}